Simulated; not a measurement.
{"film": "amorphous ZnSnO₃", "guest": "Co", "charge": "+3", "method": "Plane-wave PAW DFT in our DFT code, at Γ, in fixed periodic cells with one added atom of the guest. Many starts were proposed by a learned potential, and r²SCAN found every structure here, with a cutoff of 330 eV, coarse grids and a held total spin. Energies are single points at those structures, with a free spin and the program's search for lower electronic states, in r²SCAN, r²SCAN+rVV10 and PBEsol at 570 eV, and in HSE06 and DD-PBE0 at 510 eV. (The cutoffs are smooth, and the program's warnings quote their upper ends, 10% higher.) Another method may prefer another site, spin or path than r²SCAN's. DD-PBE0 is PBE0 with 1/ε∞ of exact exchange, here 0.24. A full shell with a wide gap was tested for a magnetic state only in r²SCAN. There is no spin–orbit coupling, and no thermal or zero-point term. A cell's highest filled and lowest empty Kohn–Sham levels are given where they lie at the guest, shifted for its images, which can put them outside the gap.", "cells": "The film is modelled by 6 periodic cells, with no surface, which were chosen from 8 for a low energy and a wide gap. First the learned potential PET-MAD-S 1.6 quenched them from the melt at a median rate of about 60 K/ps, with springs to keep hot anions from pairing. r²SCAN, in an earlier build of our DFT code, then aged each by keeping whichever of over 100 local disturbances lowered it, and r²SCAN+rVV10 relaxed it to zero stress. This record uses 2 of them.", "check_against_measurements": "This film and charge haven't been checked. In the method's main check, which it missed, singly charged ions' barriers in SiO₂ and As₂Se₃ were about a quarter too low. Six looser comparisons were from 56% too low to 31% too high, and four disputed or doubtful measurements were missed by factors of 2 to 9.", "known_errors": "Cells' barriers scatter by a median 21% of their mean. A missed chain leaves a barrier too high, and a missed site too low. Searched twice as hard from another seed, 11 barriers under 2.8 eV moved by a mean of 7% (37% at worst). Higher ones are usually too high: 11 moved by a mean of 12% (39% at worst), mostly downwards. The RPA, at r²SCAN's structures, differed from 113 full shells' barriers by a mean of 4%, and VASP's r²SCAN from 14 barriers by 1%. In cells four times as large, 9 barriers at charge +1 moved by a mean of 1.4%, and 3 other saddles weren't found again. Real films have rarer and deeper traps, and other defects, than a few small cells do.", "film_alone": {"atoms_in_a_cell": {"O": 63, "Sn": 21, "Zn": 21}, "density_g_per_cm3": 6.42, "r²SCAN_permittivity_at_Γ_as_a_median_of_three_cells": {"static": 15.03, "optical": 4.12}, "gap_at_Γ_eV": {"r²SCAN": 1.27, "r²SCAN+rVV10": 1.23, "PBEsol": 0.72, "HSE06": 2.41, "DD-PBE0": 3.04}}, "definitions": "A cell's barrier is the highest top on the lowest chain of hops found that takes the guest from its lowest site to a site at least 10 Å away, and counts from the lowest site. The search, in r²SCAN, pulled the guest from the low sites in many directions, ran elastic bands between some of them, converged the saddles that mattered, and relaxed to both sides of each. The other methods were run only at the first site and r²SCAN's one or two highest tops, so they can miss their own highest. It's that atom's own barrier, with no field and no other defect. The charge is the whole cell's, and the barrier has no correction for its images. The film's strain energy is that of its atoms as they stand, with the guest taken away, over the untouched film. Its lasting change compares the last site with the first, each emptied and relaxed. Two of the film's atoms count as bonded up to 0.33 Å over their covalent radii's sum, unless both are Si, Ge, B or P and they share two or more N, O or C neighbours. A bond is listed as broken or made only if their distance also changes by over 0.5 Å, and a metal's contacts with metals, Si or Ge aren't listed.", "mean_barrier_eV": {"r²SCAN": 2.93, "r²SCAN+rVV10": 2.94, "PBEsol": 2.88, "HSE06": 2.83, "DD-PBE0": 2.86}, "methods_spread_percent_of_r²SCAN's": 4, "methods_agree_on_the_cells'_order": true, "rates": {"about": "log₁₀ of the rate a second of such a move, from each method's mean barrier, with an assumed prefactor of 10¹³ a second, no field, and the film and the charge unchanged. An error of 0.2 eV is 1.5 powers of ten at 400 °C.", "100 °C": {"r²SCAN": -26.6, "r²SCAN+rVV10": -26.7, "PBEsol": -25.9, "HSE06": -25.2, "DD-PBE0": -25.6, "r²SCAN's_slowest_and_fastest_cells": [-30.1, -23.2]}, "400 °C": {"r²SCAN": -8.9, "r²SCAN+rVV10": -9.0, "PBEsol": -8.6, "HSE06": -8.2, "DD-PBE0": -8.4, "r²SCAN's_slowest_and_fastest_cells": [-10.9, -7.1]}}, "by_cell": {"cell 1": {"search": "10 paths that a learned potential proposed, 275 pulls and 31 bands met 242 sites and 38 converged saddles, in 18,014 force calls, of which the last 1,514 gained little or nothing.", "barrier_eV": {"r²SCAN": 3.19, "r²SCAN+rVV10": 3.19, "PBEsol": 3.11, "HSE06": 2.98, "DD-PBE0": 3.02}, "r²SCAN": {"lowest_site": {"film's_bonds_changed": "none", "neighbours_Å": "O 1.90, O 1.91, O 1.91, O 1.91, O 1.99, O 2.01", "guest's_Bader_charge_e": 1.49, "cell's_moment_μB": 0.0, "film's_strain_energy_eV": 4.85}, "highest_top": {"distance_from_the_lowest_site_Å": 3.2, "film's_bonds_changed_since_then": {"broken": {"Sn–O": 1}, "made": {"Sn–O": 1}}, "neighbours_Å": "O 1.83, O 1.88, O 1.89, O 1.89, O 2.40, O 2.49, Sn 2.52", "guest's_Bader_charge_e": 1.43, "cell's_moment_μB": 0.0, "guest's_Hirshfeld_moment_μB": 0.05, "film's_strain_energy_eV": 6.33}, "hops": [{"neighbours_at_the_top_Å": "O 1.83, O 1.88, O 1.89, O 1.89, O 2.40, O 2.49, Sn 2.52", "guest_moves_Å": 5.2, "film's_largest_move_Å": 0.8, "lesser_sites_passed": 3}, {"neighbours_there_Å": "O 1.83, O 1.85, O 1.86, O 1.86, O 2.03", "guest_moves_Å": 1.6, "film's_largest_move_Å": 1.6}, {"neighbours_at_the_top_Å": "O 1.83, O 1.86, O 1.93, O 1.95, O 2.01", "neighbours_there_Å": "O 1.78, O 1.82, O 1.88, O 1.92, O 1.93, Zn 2.46", "guest_moves_Å": 0.2, "film's_largest_move_Å": 3.0, "lesser_sites_passed": 2}, {"top_is": "the highest point of a pull or a band, as no saddle converged", "neighbours_at_the_top_Å": "O 1.80, O 1.86, O 1.92, O 2.02, O 2.16", "guest_moves_Å": 2.6, "film's_largest_move_Å": 2.2}, {"neighbours_at_the_top_Å": "O 1.82, O 1.83, O 1.88, O 1.89, O 2.49, O 2.51", "neighbours_there_Å": "O 1.86, O 1.87, O 1.89, O 1.92, O 2.07, O 2.15", "guest_moves_Å": 2.6, "film's_largest_move_Å": 1.4, "lesser_sites_passed": 3}, {"neighbours_at_the_top_Å": "O 1.72, O 1.79, O 1.85, O 2.37, Zn 2.42", "neighbours_there_Å": "O 1.73, O 1.81, O 1.84, O 2.03", "guest_moves_Å": 2.4, "film's_largest_move_Å": 1.2, "lesser_sites_passed": 2}], "film's_bonds_changed_at_the_end": {"broken": {"Zn–O": 12, "Sn–O": 1}, "made": {"Zn–O": 9, "Sn–O": 1}}, "lasting_change_in_the_film_eV": 0.23}}, "cell 2": {"search": "16 paths that a learned potential proposed, 670 pulls and 25 bands met 349 sites and 93 converged saddles, in 31,399 force calls, of which the last 4,037 gained little or nothing. It had gone on from a lower site that was found after it first ended.", "barrier_eV": {"r²SCAN": 2.68, "r²SCAN+rVV10": 2.69, "PBEsol": 2.65, "HSE06": 2.67, "DD-PBE0": 2.7}, "r²SCAN": {"lowest_site": {"film's_bonds_changed": {"broken": {"Zn–O": 6, "Sn–O": 3}, "made": {"Sn–O": 3, "Zn–O": 7}}, "neighbours_Å": "O 1.78, O 1.83, O 1.84, O 1.97, O 2.04", "guest's_Bader_charge_e": 1.51, "cell's_moment_μB": 2.0, "guest's_Hirshfeld_moment_μB": 1.75, "highest_filled_level": {"over_the_film's_valence_edge_eV": -0.29, "share_on_the_guest": 0.65}, "film's_strain_energy_eV": 4.96}, "highest_top": {"distance_from_the_lowest_site_Å": 1.7, "film's_bonds_changed_since_then": {"broken": {"Sn–O": 3, "Zn–O": 5}, "made": {"Sn–O": 2, "Zn–O": 4}}, "neighbours_Å": "O 1.81, O 1.87, O 1.88, O 2.12, O 2.13", "guest's_Bader_charge_e": 1.47, "cell's_moment_μB": 2.0, "guest's_Hirshfeld_moment_μB": 1.75, "highest_filled_level": {"over_the_film's_valence_edge_eV": -0.4, "share_on_the_guest": 0.51}, "film's_strain_energy_eV": 5.54, "atoms_within_3.6_Å_of_the_guest_xyz": "O -1.33 -1.17 -0.35; O 1.35 -0.93 -0.92; O -1.12 1.08 1.06; O -0.27 1.39 -1.58; O 1.01 -0.42 1.83; Zn 2.50 0.83 -0.33; O 1.52 2.12 0.75; Sn -0.08 -2.82 -0.68; Sn 0.81 1.46 2.52; O 0.11 -2.76 1.27; Zn -0.62 -0.09 -2.98; Zn -0.47 -1.53 2.60; Sn -1.89 2.34 -0.55; O -0.44 -2.03 -2.67; Zn -3.17 -0.90 -0.91"}, "hops": [{"top_eV": 2.68, "neighbours_at_the_top_Å": "O 1.81, O 1.87, O 1.88, O 2.12, O 2.13", "guest_moves_Å": 3.3, "film's_largest_move_Å": 3.4, "lesser_sites_passed": 4}, {"top_eV": 2.39, "neighbours_at_the_top_Å": "O 1.73, O 1.74, O 1.88", "next_site_eV": 1.21, "guest_moves_Å": 2.5, "film's_largest_move_Å": 2.3, "lesser_sites_passed": 3}, {"top_eV": 2.6, "neighbours_at_the_top_Å": "O 1.77, O 1.83, O 1.88, O 1.96", "next_site_eV": 1.63, "neighbours_there_Å": "O 1.79, O 1.90, O 1.90, O 1.97, O 1.98", "guest_moves_Å": 2.6, "film's_largest_move_Å": 1.3, "lesser_sites_passed": 1}, {"top_is": "the highest point of a pull or a band, as no saddle converged", "neighbours_at_the_top_Å": "O 1.83, O 1.89, O 1.90, O 1.91, O 2.19", "next_site_eV": 0.8, "neighbours_there_Å": "O 1.77, O 1.83, O 1.84, O 1.88", "guest_moves_Å": 0.3, "film's_largest_move_Å": 1.6}, {"top_eV": 1.87, "next_site_eV": 1.11, "neighbours_there_Å": "O 1.83, O 1.87, O 1.88, O 2.02, O 2.15", "guest_moves_Å": 2.1, "film's_largest_move_Å": 1.1}, {"top_eV": 2.66, "neighbours_at_the_top_Å": "O 1.78, O 1.78, O 1.82, Zn 2.65", "next_site_eV": 1.67, "neighbours_there_Å": "O 1.82, O 1.85, O 2.07, O 2.10, O 2.14", "guest_moves_Å": 5.3, "film's_largest_move_Å": 2.4, "lesser_sites_passed": 9}], "film's_bonds_changed_at_the_end": {"broken": {"Sn–O": 1, "Zn–O": 8}, "made": {"Zn–O": 9, "Sn–O": 2}}, "lasting_change_in_the_film_eV": -0.2}}}, "doubts": ["Some of these results are doubtful; see the notes after them."], "notes_on_the_results": {"doubts": ["At the highest top in cell 1, the state in HSE06 and DD-PBE0 has a moment of about 4 μB, but the structure was found with 0.", "The search in cell 1 was still finding lower chains or sites near its end.", "At the highest top in cell 2, the state in HSE06 and DD-PBE0 has a moment of about 4 μB, but the structure was found with 2."]}, "run_times": ["further relaxations at one charge, in r²SCAN at the searches' cutoff, in our DFT code, 2 runs (106 atoms): 154 to 231 s each on one H100.", "a stretch of the search for hops, in r²SCAN at the searches' cutoff, in our DFT code, 7 runs (106 atoms): 612 to 3,858 s each on one H100.", "searches for saddles and their ends with a learned potential, and not DFT, 6 runs (106 atoms): 321 to 610 s each on one shared H100.", "saddles from proposed paths, in r²SCAN at the searches' cutoff, in our DFT code, 3 runs (106 atoms): 384 to 780 s each on one H100.", "single points in r²SCAN, with the search for lower states, in our DFT code, 9 runs (105 to 106 atoms): 68 to 2,607 s each on 8 vCPUs (AMD EPYC 9755, Intel Xeon 6975P-C).", "single points in r²SCAN, then r²SCAN+rVV10, then PBEsol, with the search for lower states, in our DFT code, 6 runs (106 atoms): 464 to 1,226 s each on 8 vCPUs (AMD EPYC 9755, Intel Xeon 6975P-C).", "single points in HSE06, then DD-PBE0, with the search for lower states, in our DFT code, 6 runs (106 atoms): 44 to 118 s each on one H100.", "relaxations of the film with the guest taken out, in r²SCAN at the searches' cutoff, in our DFT code, 3 runs (105 atoms): 234 to 641 s each on 4 vCPUs (AMD EPYC 9755).", "bands that could complete a lower chain, in r²SCAN at the searches' cutoff, in our DFT code, 2 runs (106 atoms): 61 to 88 s each on one H100."]}